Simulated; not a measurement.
{"formula": "SmPS", "space_group": "Pnma", "property": "orbital make-up of the electronic states", "method": {"name": "r²SCAN, with Löwdin's projections of the states", "program": "our DFT code", "known_error": "In our tests on 61 crystals, our DFT code and VASP agreed within 0.05 eV on a centre and 1 point on a share nine times in ten, but another choice of orbitals often changes a share by 10 to 60% of itself, and typically moves a centre by 0.1 eV, or by 0.3 for an early metal's d and 0.7 for a metal's p."}, "notes": ["Our DFT code projects the states on free atoms' orbitals, made orthogonal by Löwdin's method, and our own script averages over energy, so counts and shares are approximate.", "A shell's centre is the mean energy of the middle 80% of its filled states, over all its element's atoms, and its marks are the means around their 10% and 90% points. Its count includes its share of the bonds, so a formally empty shell has one too.", "Energies are from the valence-band top, and states are counted down to −17 eV. A shell may have gaps between its marks, so its centre is a mean and needn't be a level. Weight in a distant band can pull a mark far out, and the centre too.", "The shares of the highest filled and the lowest empty state are means over any states that are degenerate with them. Those within 0.3 eV can differ, since a flatter band nearby can outweigh that state.", "The rest of the states lies in shells that aren't named, such as most elements' outer s, or in no orbital, as between the atoms. Most metals' empty p shells aren't projected on, so their neighbours' counts and shares take in part of that weight.", "The d shell of Sm is wide enough to take in part of the neighbours' states, so its weight in the filled states can be too high.", "The remaining notes are on the crystal's structure and ground state.", "Sm is calculated as trivalent, with its 4f electrons held in the core, so their moment and levels are left out. Its PAW file is pslibrary's, regenerated with an added f projector that was set by agreement with VASP.", "Sm's empty 4f level may really lie below the conduction band, and narrow the gap."], "caution": "The crystal's structure or ground state is in some doubt; see the notes after the results.", "values": {"filled_shells": {"Sm 5d": {"electrons_per_atom": 1.9, "centre_eV": null, "lower_mark_eV": null, "upper_mark_eV": -0.9}, "P 3p": {"electrons_per_atom": 3.5, "centre_eV": null, "lower_mark_eV": null, "upper_mark_eV": -0.8}, "S 3p": {"electrons_per_atom": 4.7, "centre_eV": -2.69, "lower_mark_eV": -4.2, "upper_mark_eV": -1.3}}, "shares_within_0.3_eV_of_the_valence_band_top_percent": {"P 3p": 52, "Sm 5d": 32, "S 3p": 13, "the rest": 3}, "shares_within_0.3_eV_of_the_conduction_band_bottom_percent": {"Sm 5d": 46, "P 3p": 35, "S 3p": 3, "the rest": 16}, "shares_of_the_highest_filled_state_percent": {"P 3p": 52, "Sm 5d": 35, "S 3p": 11, "the rest": 2}, "shares_of_the_lowest_empty_state_percent": {"Sm 5d": 89, "P 3p": 1, "the rest": 10}}, "structure": {"cell": {"a": 5.498, "b": 5.44, "c": 16.996}, "sites": [["Sm", "4c", 0.0151, 0.25, 0.1475], ["Sm", "4c", 0.4839, 0.25, 0.8623], ["P", "8d", 0.1988, 0.5424, 0.9972], ["S", "4c", 0.0112, 0.25, 0.3169], ["S", "4c", 0.4852, 0.25, 0.6892]], "relaxed_in": "r²SCAN", "starting_structure": "a calculated one from the Materials Project"}, "ground_state": {"method": "r²SCAN", "program": "our DFT code", "energy_above_hull_meV_per_atom": 0, "magnetic_order_without_4f_moments": "none"}, "notes_on_the_results": {"notes": ["Part of Sm 5d lies far down, among the s bands, which pull its lower mark down to −11.2 eV, and can pull its centre too, which comes out at −3.58 eV, so neither is given as a value.", "Part of P 3p lies far down, among the s bands, which pull its lower mark down to −8.2 eV, and can pull its centre too, which comes out at −3.32 eV, so neither is given as a value.", "The remaining notes are on the crystal's structure and ground state.", "Learned potentials relaxed some other structures of this formula and put them higher, and DFT didn't calculate them, so one may still be lower.", "At its size, the gap in r²SCAN is typically 20 to 40% too narrow, by our tests, and can be under half the real one."]}, "run_times": {"this_property": ["Our DFT code, r²SCAN single point with density of states (24 atoms, 108 k-points, 400-point k-mesh for the density of states): 77 s on 16 vCPUs (AMD EPYC)."]}}